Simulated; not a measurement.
{"material": "amorphous Si₇₁Y₂₀La₉ oxynitride with 32% N", "nominal_atomic_percent": {"La": 3.46, "N": 19.69, "O": 41.84, "Si": 27.32, "Y": 7.69}, "how_its_cells_were_made": "The learned potential PET-MAD-S 1.6 cooled 6 melts of about 99 atoms (starting temperature 4000 to 4500 K) at 87 to 98 K/ps, with its pressure corrected to DFT's, to 45% of their starting temperature, and then to 300 K in a few ps. VASP, in r²SCAN+rVV10 without spin, then relaxed each glass's atoms and volume at 0 K. Springs kept the hot anions from pairing. So fast a quench leaves more disorder than a real glass has, and the composition may really crystallise or unmix.", "cell": "Number 5 of 6. One cell's values scatter about the glass's.", "atoms_in_the_cell": {"La": 3, "N": 19, "O": 42, "Si": 27, "Y": 8}, "structure": {"method": "A learned potential's quench, last relaxed in r²SCAN+rVV10 by our DFT code.", "cubic_cell_side_angstrom": 10.817, "positions_angstrom": {"La": [[4.3, 6.95, 2.42], [8.1, 2.65, 2.96], [1.32, 1.85, 4.75]], "N": [[6.02, 6.54, 6.86], [6.3, 9.92, 10.65], [10.5, 8.37, 8.89], [0.82, 5.23, 2.04], [2.47, 3.7, 3.74], [8.45, 0.14, 9.15], [5.19, 7.83, 9.42], [6.66, 2.4, 8.36], [10.4, 6.65, 10.67], [4.71, 8.92, 6.57], [1.26, 10.52, 2.27], [4.61, 2.05, 0.58], [3.69, 8.95, 0.94], [4.07, 4.98, 5.36], [1.67, 6.34, 4.52], [7.96, 7.94, 10.03], [3.57, 0.92, 2.83], [5.54, 3.11, 3.2], [9.66, 1.92, 1.41]], "O": [[5.82, 0.34, 6.92], [6.62, 4.63, 5.1], [8.74, 2.95, 9.71], [7.24, 1.5, 0.24], [1.91, 9.36, 7.6], [4.11, 10.51, 9.51], [10.27, 10.33, 7.11], [6.24, 0.72, 2.32], [1.01, 9.07, 0.22], [10.15, 7.29, 3.21], [3.38, 2.08, 9.01], [3.41, 4.76, 1.3], [6.51, 5.46, 10.06], [0.73, 5.63, 8.05], [6.14, 7.23, 1.17], [0.29, 8.01, 6.2], [8.94, 6.17, 8.21], [2.65, 10.61, 5.2], [1.8, 1.61, 6.92], [9.79, 2.48, 4.67], [2.17, 7.19, 9.67], [2.68, 4.61, 9.27], [3.58, 8.84, 3.73], [8.92, 4.16, 6.56], [5.0, 4.49, 8.02], [8.34, 10.12, 1.65], [9.11, 4.51, 1.08], [6.23, 7.04, 3.99], [6.98, 9.03, 7.91], [8.37, 6.65, 5.28], [9.8, 1.95, 7.36], [1.68, 2.56, 1.66], [1.78, 7.7, 2.21], [0.14, 0.99, 9.41], [0.17, 3.91, 10.53], [7.6, 1.94, 5.8], [5.12, 2.61, 5.94], [7.31, 9.43, 5.17], [2.35, 0.66, 0.19], [5.2, 10.72, 4.55], [3.22, 6.45, 7.37], [1.33, 4.13, 6.07]], "Si": [[9.63, 3.1, 0.28], [0.8, 6.66, 3.06], [0.74, 7.79, 10.1], [9.9, 0.58, 8.27], [2.21, 1.02, 1.77], [4.7, 9.22, 10.43], [7.66, 1.71, 9.5], [4.56, 5.54, 6.91], [2.34, 4.82, 4.96], [10.59, 5.23, 0.72], [0.33, 9.01, 7.45], [9.33, 7.18, 9.37], [5.9, 9.91, 5.77], [2.09, 9.16, 1.5], [3.72, 1.14, 10.29], [7.46, 9.49, 9.4], [5.64, 8.07, 7.72], [2.17, 4.07, 2.14], [3.73, 10.45, 3.97], [2.18, 5.97, 8.59], [6.29, 1.87, 6.81], [9.05, 2.65, 6.1], [7.02, 0.06, 1.04], [5.21, 3.76, 4.73], [6.8, 6.27, 5.29], [6.48, 7.05, 10.43], [4.95, 1.82, 2.25]], "Y": [[8.17, 8.21, 3.61], [3.35, 0.23, 7.38], [2.58, 8.23, 5.68], [10.35, 5.9, 6.23], [4.54, 4.02, 10.2], [10.31, 10.79, 0.65], [7.32, 4.69, 8.14], [1.28, 3.05, 8.38]]}}, "density": {"method": "The volume that VASP's r²SCAN+rVV10 gave after the learned potential's quench.", "known_error": "It was 4% from the measured density (root mean square) in 45 oxide glasses and dense films.", "g_per_cm3": 3.71}, "thermal_conductivity": {"method": "Calculated by the harmonic theory of Allen and Feldman, in r²SCAN+rVV10 without spin, by our plane-wave PAW DFT code. That relaxed the cell's atoms again at its volume, to 0.003 eV/Å, and found its force constants by perturbation theory, at 500 eV and Γ. They were interpolated to 4×4×4 wavevectors, with the long-ranged forces of the Born charges. A mode's diffusivity sums its couplings to the others by the heat flux, and we gave that sum's delta function a Gaussian's standard deviation of 1.5 meV, which is four spacings of the lower half of the modes. The modes have Bose–Einstein statistics, and the structure is frozen at every temperature. Anharmonicity, the long free paths of sound waves, any electrons' heat and a film's interfaces are left out.", "known_error": "It usually reads low, and it failed its check on films. For about 55 bulk oxide glasses at room temperature, it gave a median 0.8 of the measured value, and 0.65 to 1.1 for eight in ten. About a quarter of those were measured as diffusivities, which we multiplied by our own heat capacities. For 19 oxide and nitride films the median was 0.8 too, but that range was 0.5 to 1.6, and it predicted the changes between one laboratory's films no better than assuming none. In–Zn and In–Ga–Zn oxides read 0.45 to 0.75, and no oxide of Hf or Zr could be checked. Other temperatures are nearly unchecked, and the cold values can be much lower still, as Si₃N₄'s was at 100 K.", "at_300_k_w_per_m_k": 0.847, "along_x_y_and_z_at_300_k_w_per_m_k": [0.763, 0.962, 0.814], "by_temperature_w_per_m_k": {"100 K": 0.387, "150 K": 0.56, "200 K": 0.686, "250 K": 0.778, "300 K": 0.847, "400 K": 0.941, "500 K": 0.999, "600 K": 1.04}}, "dielectric_response": {"method": "Perturbation theory in r²SCAN+rVV10 by our DFT code, on a shifted 2×2×2 mesh, with the ions' part from the harmonic modes at Γ. One soft mode can dominate that part in a cell.", "known_error": "These weren't themselves checked against measurements. In 356 oxide cells both constants were a median 2% above those of a method in VASP, whose static constant erred by about 25% against measured oxides. That one was 1.6 to 1.8 times too high for five of nine films with much La or Zr, and only 0.4 to 0.6 of the four highest measured constants, those of Nb₂O₅, SrTa₂O₆, LaLuO₃ and a bismuth borate.", "electronic_dielectric_constant": 3.38, "static_dielectric_constant": 10.9, "mean_born_charges_e": {"La": 3.99, "N": -2.35, "O": -1.99, "Si": 3.19, "Y": 3.76}}, "run_times": ["r²SCAN+rVV10 relaxation, perturbation theory with a field and Allen–Feldman sums in our DFT code (99 atoms): 462 s on 16 vCPUs (AMD EPYC)."]}